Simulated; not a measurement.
{"formula": "AgRhSe2", "space_group": "R-3m", "property": "Seebeck coefficient against doping and temperature", "of": {"carriers": "electrons"}, "method": {"name": "Boltzmann equation at a constant relaxation time, on HSE06's bands with spin–orbit coupling, as our own script fitted them to its levels and r²SCAN's", "program": "The DFT code and BoltzTraP2 26.3.1", "known_error": "In our tests on 16 doped crystals with gaps under 1 eV in r²SCAN, it missed 66 measured coefficients by 20 μV/K in the median, and nine in ten by under 70."}, "notes": ["BoltzTraP2 interpolated the bands from 260 k-points that symmetry leaves distinct, and misses further points near the edges by about 1 meV.", "Each mass is that of one parabolic band with as many electrons and the same conductivity or Seebeck coefficient. Those are of the electrons alone, and count the undoped crystal's own among them.", "The values without an axis are for grains of all orientations side by side.", "While one sign of carrier conducts, the coefficient depends on how the relaxation time changes with energy, and not on its length. The second set of values has scattering in proportion to the density of states, which in doped crystals missed measurements by more, nearly always falling short, and sometimes had the wrong sign.", "Doping only moves the Fermi level in the static crystal's bands, which is crude at 10²¹ per cm³. Phonon drag and polarons are left out, and whether the crystal can be so doped or so heated isn't calculated.", "The remaining notes are on the crystal's structure and ground state.", "r²SCAN puts Cu's and Ag's filled d levels too high, so such a compound's gap is typically 0.6 to 1.1 eV too narrow, and can close."], "caution": "Some of these results are doubtful; see the notes after them.", "structure": {"cell": {"a": 3.705, "c": 22.538}, "sites": [["Ag", "3a", 0, 0, 0], ["Rh", "3b", 0, 0, 0.5], ["Se", "6c", 0, 0, 0.1105]], "relaxed_in": "r²SCAN", "starting_structure": "a calculated one from the Alexandria database"}, "values": {"net_doping_per_cm3": [1e+18, 1e+19, 1e+20, 1e+21], "seebeck_coefficient_microvolt_per_K": {"300 K": [-479, -284, -115, -30], "600 K": [-569, -375, -188, -63], "900 K": [-439, -423, -240, -95]}, "seebeck_coefficient_with_scattering_by_density_of_states_microvolt_per_K": {"300 K": [-426, -234, -79, -8], "600 K": [-516, -322, -140, -18], "900 K": [-429, -366, -182, -34]}, "seebeck_coefficient_by_axis_microvolt_per_K": {"a": {"300 K": [-479, -284, -115, -30], "600 K": [-569, -375, -188, -63], "900 K": [-435, -423, -240, -96]}, "c": {"300 K": [-480, -285, -115, -30], "600 K": [-569, -375, -188, -62], "900 K": [-447, -424, -240, -94]}}, "conductivity_over_relaxation_time_1e18_per_ohm_m_s": {"300 K": [0.1, 1.0, 10, 80], "600 K": [0.099, 0.98, 9.6, 79], "900 K": [0.23, 0.96, 9.1, 76]}, "conductivity_over_relaxation_time_by_axis_1e18_per_ohm_m_s": {"a": {"300 K": [0.1, 1.0, 9.7, 78], "600 K": [0.096, 0.95, 9.3, 76], "900 K": [0.22, 0.93, 8.8, 74]}, "c": {"300 K": [0.11, 1.1, 11, 86], "600 K": [0.11, 1.0, 10, 84], "900 K": [0.24, 1.0, 9.7, 81]}}, "undoped_seebeck_coefficient_microvolt_per_K": {"600 K": -498, "900 K": -379}, "undoped_seebeck_coefficient_with_scattering_by_density_of_states_microvolt_per_K": {"600 K": -533, "900 K": -401}, "undoped_seebeck_coefficient_by_axis_microvolt_per_K": {"a": {"600 K": -505, "900 K": -372}, "c": {"600 K": -487, "900 K": -392}}, "undoped_conductivity_over_relaxation_time_1e18_per_ohm_m_s": {"600 K": 0.01, "900 K": 0.18}, "undoped_conductivity_over_relaxation_time_by_axis_1e18_per_ohm_m_s": {"a": {"600 K": 0.0096, "900 K": 0.18}, "c": {"600 K": 0.011, "900 K": 0.19}}, "undoped_carriers_of_each_sign_per_cm3": {"600 K": 8.3e+16, "900 K": 1.6e+18}, "fermi_level_above_the_conduction_band_bottom_eV": {"300 K": [-0.08, -0.02, 0.08, 0.35], "600 K": [-0.21, -0.09, 0.05, 0.34], "900 K": [-0.31, -0.19, 0.0, 0.32]}, "conductivity_mass_in_electron_masses": {"300 K": [0.27, 0.27, 0.28, 0.35], "600 K": [0.29, 0.29, 0.29, 0.36], "900 K": [0.3, 0.3, 0.31, 0.37]}, "seebeck_mass_in_electron_masses": {"300 K": [0.89, 0.9, 0.92, 1.0], "600 K": [0.92, 0.92, 0.93, 1.1], "900 K": [0.95, 0.96, 0.97, 1.1]}, "highest_power_factor_over_relaxation_time_1e10_W_per_m_K2_s": {"300 K": 13, "600 K": 37, "900 K": 69}, "doping_at_that_power_factor_per_cm3": {"300 K": 8e+19, "600 K": 2e+20, "900 K": 1e+21}, "seebeck_coefficient_at_that_power_factor_microvolt_per_K": {"300 K": -132, "600 K": -137, "900 K": -95}, "with_a_coefficient_of_at_least_100_microvolt_per_K": {"highest_power_factor_over_relaxation_time_1e10_W_per_m_K2_s": {"900 K": 69}, "doping_at_that_power_factor_per_cm3": {"900 K": 9e+20}, "seebeck_coefficient_at_that_power_factor_microvolt_per_K": {"900 K": -101}}, "gap_of_these_bands_eV": 0.7}, "ground_state": {"method": "r²SCAN", "program": "dft", "energy_above_hull_meV_per_atom": 30, "magnetic_order": "none"}, "notes_on_the_results": {"notes": ["The bands are r²SCAN's, corrected by a fit to HSE06's own levels at 58 k-points. Near the edges the fit misses a point that is left out of it by about 3 meV, on average.", "The bands have a gap of 0.70 eV, against a gap of 0.33 eV in r²SCAN with spin–orbit coupling.", "Within 0.3 eV of their bottom, the conduction bands have minima at a point near k = (0, 0.31, 0.89) (6 valleys). Here k is in the reciprocal axes of the conventional cell. Valleys with a barrier of under 15 meV between them count as one.", "The undoped crystal's own electrons and holes change the coefficient by 10 μV/K or more up to 10¹⁸ per cm³ at 900 K, and the second set's often at heavier doping and lower temperature too. Those values hang on the gap, and on giving electrons and holes the same relaxation time.", "The undoped values hang on the gap, and the coefficient above all on the assumption that electrons and holes have the same relaxation time. At 600 K they hold only for a perfect crystal, since a real one's defects can outnumber so few carriers. At 300 K the gap is too wide for the sums to give them.", "The highest power factor is sought among the dopings of 10¹⁷ to 10²¹ per cm³ that give the coefficient the carriers' own sign, and leave the Fermi level within 0.5 eV of the gap. At 900 K it is still rising at one of those limits. At 900 K its coefficient is under 100 μV/K in size, so the carriers' own conduction of heat would leave a poor thermoelectric."]}, "run_times": {"this_property": ["r²SCAN+SOC single point with band energies, 3 runs (4 atoms, 256 k-points): from 14 s (bands at 11 k-points) to 22 s (bands at 50 k-points) on 4 vCPUs (Intel Xeon), summing to 52 s.", "r²SCAN+SOC single point with band energies, 2 runs (4 atoms, 256 k-points): 10 s (bands at 161 k-points) and 10 s (bands at 103 k-points) on 16 vCPUs (Intel Xeon).", "Gaussian-process model of a hybrid's correction to the bands, 3 runs: 1 s each on 4 vCPUs (Intel Xeon), summing to 3 s.", "HSE06+SOC single point with band energies, 2 runs (4 atoms, 50 k-points, light settings): 49 s (bands at 20 k-points) and 57 s (bands at 28 k-points) on 16 vCPUs (Intel Xeon).", "BoltzTraP2, band interpolation and Boltzmann transport (4 atoms, 3 bands, 260 irreducible k-points): 5 s on 4 vCPUs (Intel Xeon).", "BoltzTraP2, band interpolation and search for valleys (4 atoms, 3 bands, 260 irreducible k-points): 4 s on 4 vCPUs (Intel Xeon).", "Together these used 38 vCPU-minutes."]}}